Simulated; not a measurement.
{"formula": "PdTe2", "space_group": "Pnnm", "property": "Bader charges", "method": {"name": "r²SCAN+rVV10, with Bader's analysis of the density", "program": "our DFT code", "known_error": "In our tests on over 100 crystals, our DFT code's and VASP's mean charges of an element differed by 0.01 e in the median, and by about 0.3 e at most, in perchlorates, where our DFT code's match a calculation with all the electrons."}, "notes": ["A Bader charge is not an oxidation state: in a salt it's usually smaller, and in an alloy it also counts how the atoms share the space.", "Our own script averages the atoms' charges, and gives any maximum of the density on a bond between two like atoms of a non-metal or metalloid to those atoms.", "Electrons between the atoms, as in an electride, count as an atom's unless the density has a maximum there.", "The values leave out spin–orbit coupling."], "values": {"mean_charges_e": {"Pd": -0.15, "Te": 0.08}, "mean_basin_volumes_Å3": {"Pd": 18.8, "Te": 28.8}}, "structure": {"cell": {"a": 5.493, "b": 6.752, "c": 4.123}, "sites": [["Pd", "2a", 0, 0, 0], ["Te", "4g", 0.2103, 0.3727, 0]], "relaxed_in": "r²SCAN+rVV10", "starting_structure": "a calculated one from the Alexandria database"}, "ground_state": {"method": "r²SCAN+rVV10", "program": "our DFT code", "energy_above_hull_meV_per_atom": 62, "magnetic_order": "none"}, "notes_on_the_results": {"notes": ["The remaining notes are on the crystal's structure and ground state.", "The crystal lies 62 meV per atom above another structure of this formula, a measured one (COD 2004955) in space group P-3m1."]}, "run_times": {"this_property": ["Our DFT code, r²SCAN+rVV10 single point with Bader charges (6 atoms, 600 k-points): 26 s on 4 vCPUs (AMD EPYC)."]}}